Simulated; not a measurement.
{"title": "SiH₂Cl* + H* → SiH₂* + HCl(g), at the two atoms of one dimer (Si–SiH₂Cl and Si–H) on otherwise H-covered Si(001)-2×1", "sort": "elimination from an adsorbed fragment", "process": "epitaxy on Si from the vapour, or its doping, pretreatment or contamination", "equation": "SiH₂Cl* + H* → SiH₂* + HCl(g)", "surface": "H-covered Si(001)-2×1: rows of dimers, eight to a cell. Each dangling bond bears H, except at the reacting site. The site is the two atoms of one dimer (Si and Si), of which the first bears SiH₂Cl and the second H. In the equation, * marks a group on the surface.", "series": [{"series": "elimination from an adsorbed fragment, as the reaction changes (crystal: Si; face: (001)-2×1; cover of the other sites: H; site: the two atoms of one dimer)", "what_changes": "the reaction", "here": "SiH₂Cl* + H* → SiH₂* + HCl(g), at the two atoms of one dimer (Si–SiH₂Cl and Si–H)"}, {"series": "elimination from an adsorbed fragment, as the crystal changes (reaction: SiH₂Cl* + H* → SiH₂* + HCl(g); face: (001)-2×1; cover of the other sites: H; site: the two atoms of one dimer)", "what_changes": "the crystal", "here": "Si, at the two atoms of one dimer (Si–SiH₂Cl and Si–H)"}, {"series": "elimination from an adsorbed fragment, as the face changes (reaction: SiH₂Cl* + H* → SiH₂* + HCl(g); crystal: Si; cover of the other sites: H)", "what_changes": "the face", "here": "(001)-2×1, at the two atoms of one dimer (Si–SiH₂Cl and Si–H)"}, {"series": "elimination from an adsorbed fragment, as the site changes (reaction: SiH₂Cl* + H* → SiH₂* + HCl(g); crystal: Si; face: (001)-2×1; cover of the other sites: H)", "what_changes": "the site", "here": "at the two atoms of one dimer (Si–SiH₂Cl and Si–H)"}, {"series": "elimination from an adsorbed fragment, as the site's atoms change (reaction: SiH₂Cl* + H* → SiH₂* + HCl(g); crystal: Si; face: (001)-2×1; cover of the other sites: H; site: the two atoms of one dimer)", "what_changes": "the site's atoms", "here": "at the two atoms of one dimer (Si–SiH₂Cl and Si–H)"}], "method": {"slab": "The slab has 7 atomic layers, and was built at the bulk's r²SCAN+rVV10 lattice constants. Its lowest two layers are held, as is the underside's ending of H. The top's reconstruction and cover were chosen, and weren't tested against others. For this record DFT relaxed all but the 64 held atoms of the slab's 163 (Si₁₁₃H₄₉Cl), in a periodic cell of 15.37 by 15.37 Å at 90° (2.36 nm²) that is 25 Å high.", "dft": "Plane-wave PAW DFT in our DFT code, with a cutoff of 510 eV (around which the plane waves fade out), the single k-point (0.25, 0.25), Gaussian smearing of 0.02 eV and a dipole correction. Each gas is one molecule in a box, at the same cutoff. Structures were converged on r²SCAN+rVV10's own forces, to 0.03 eV/Å unless a doubt says otherwise, by our optimiser, in which a learned potential only chooses the next point. Each energy is then a single point with a search for lower electronic states, magnetic ones included. The values in HSE06-D3(BJ), rev-vdW-DF2, RPBE and ωB97M-V are such single points on r²SCAN+rVV10's structures, and not those methods' own minima or saddles. RPBE has no dispersion term, so can put a state that dispersion binds, as it does a large adsorbed molecule, far too high.", "search": "Paths were searched with the potential PET-MAD (PET-MAD-S 1.6, learned from r²SCAN without spin), with D3(BJ) added. From 2 choices of reacting atoms it relaxed 95 poses with the bonds half made, tried to climb from 2 of them to saddles, and drove the bonds from 10 other starts, and found 11 paths, repeats included. The choices were of these sorts: the group's Cl leaves with the other site's H; the group's Cl leaves with the other site's H, and its Si atom bonds to that site. 2 of the lowest paths were then tried in DFT. The record gives one that runs downhill from the gas if there is one, and otherwise the lowest, preferring those without side reactions. Each saddle has a negative curvature in DFT, and was followed down on both sides. A lower path, or another reaction altogether, may exist.", "clusters": "A value “on a cluster” is the slab's in ωB97M-V, plus the named method's less ωB97M-V's on H11ClSi5, which is cut from each structure around the reacting atoms, with H on its 8 cut bonds. A gas is its own cluster. Those runs are our DFT code's, all-electron and scalar-relativistic, with the functionals in x2c-TZVPPall with added diffuse functions, and with no counterpoise correction. CCSD(T) is on restricted Hartree–Fock orbitals, with a frozen core and frozen natural orbitals, in x2c-TZVPPall, and MP2 adds the step to x2c-QZVPPall with diffuse functions, without extrapolating. Whatever the cluster leaves out, such as most of a molecule's binding by dispersion, stays the hybrid's. As a test of the cut, the change from r²SCAN+rVV10 to ωB97M-V in the barrier differs by 0.03 eV between cluster and slab, or 1% of that value.", "zero_point_terms": "They are harmonic, from the vibrations of 9 atoms at and around the reacting bonds, with all the others held. Each is for r²SCAN+rVV10's own states, and needn't suit a method whose value is between others."}, "known_errors": ["This sort of step hasn't been checked against measurements. Where 17 of our saddles' energies from the gas were set against experiments, mostly for small molecules on silicon and metals, r²SCAN+rVV10 was off by 0.38 eV on average (70% of their mean size), and too low in 16. On the same structures the error was 0.30 eV (55%) in rev-vdW-DF2, 0.28 eV (51%) in RPBE.", "In 94 random steps of this kind, a second search with two to four times the tries found a path more than 0.1 eV lower, or one with no barrier, in 6, where barriers averaged 1.0 eV. Six slower ones hadn't ended, and neither search can find a mechanism that wasn't among its routes.", "On our structures, mostly of non-metals, VASP's single points repeated 133 of r²SCAN+rVV10's barriers to 0.008 eV on average (1% of their mean size), and 159 reaction energies to 0.012 eV (1%). A finer k-mesh moved such values by under 0.01 eV on average (under 1%), and by 0.17 eV at most.", "Energies are electronic ones, extrapolated to no smearing, with no zero-point, thermal or entropy terms and no spin–orbit coupling. They hold for this slab and coverage, and the slab's size wasn't varied for this case."], "reacting_bonds": {"site_and_mechanism": "the group's Cl leaves with the other site's H, and its Si atom bonds to that site", "bonds_to_form": ["Cl161–H159", "Si160–Si12"], "bonds_to_break": ["Si160–Cl161", "Si12–H159"]}, "outcome": "One saddle was found on the path.", "values": [{"quantity": "barrier", "definition": "The energy of the saddle less that of the path's start.", "eV": {"r²SCAN+rVV10": 2.59, "CCSD(T) on a cluster": 3.0, "HSE06-D3(BJ)": 2.63, "rev-vdW-DF2": 2.46, "RPBE": 2.46, "ωB97M-V": 2.97}, "agreement": "The slab's 4 methods with dispersion span 0.51 eV, or 20% of r²SCAN+rVV10's value.", "zero_point_term_to_add_eV": {"r²SCAN+rVV10": -0.11}}, {"quantity": "reverse barrier", "definition": "The energy of the saddle less that of the path's end.", "eV": {"r²SCAN+rVV10": 0.64, "CCSD(T) on a cluster": 0.93, "HSE06-D3(BJ)": 0.71, "rev-vdW-DF2": 0.61, "RPBE": 0.56, "ωB97M-V": 0.85}, "agreement": "The slab's 4 methods with dispersion span 0.24 eV, or 38% of r²SCAN+rVV10's value.", "zero_point_term_to_add_eV": {"r²SCAN+rVV10": -0.04}}, {"quantity": "reaction energy", "definition": "The energy of the products apart less that of the surface before the step. It's negative where the step releases energy. The surface after was relaxed from this path's end, and may not be in its lowest form.", "eV": {"r²SCAN+rVV10": 2.15, "CCSD(T) on a cluster": 2.24, "HSE06-D3(BJ)": 2.18, "rev-vdW-DF2": 2.07, "RPBE": 1.83, "ωB97M-V": 2.3}, "agreement": "The slab's 4 methods with dispersion agree on the sign, and span 0.23 eV, or 11% of r²SCAN+rVV10's value. RPBE, without dispersion, has the same sign as r²SCAN+rVV10.", "zero_point_term_to_add_eV": {"r²SCAN+rVV10": -0.09}}, {"quantity": "reaction energy before anything leaves", "definition": "The energy of the path's end less that of the surface before the step.", "eV": {"r²SCAN+rVV10": 1.91, "CCSD(T) on a cluster": 2.02, "HSE06-D3(BJ)": 1.88, "rev-vdW-DF2": 1.82, "RPBE": 1.9, "ωB97M-V": 2.06}, "agreement": "The slab's 4 methods with dispersion agree on the sign, and span 0.24 eV, or 13% of r²SCAN+rVV10's value. RPBE, without dispersion, has the same sign as r²SCAN+rVV10.", "zero_point_term_to_add_eV": {"r²SCAN+rVV10": -0.06}}, {"quantity": "desorption energy of what leaves", "definition": "The energy of the products apart less that of the path's end. It includes the surface's relaxation afterwards, and no barrier to it was searched for.", "eV": {"r²SCAN+rVV10": 0.25, "CCSD(T) on a cluster": 0.22, "HSE06-D3(BJ)": 0.3, "rev-vdW-DF2": 0.24, "RPBE": -0.07, "ωB97M-V": 0.24}, "agreement": "The slab's 4 methods with dispersion agree on the sign, and span 0.06 eV, or 24% of r²SCAN+rVV10's value. RPBE, without dispersion, has the opposite sign to r²SCAN+rVV10.", "zero_point_term_to_add_eV": {"r²SCAN+rVV10": -0.03}}], "rate_constants": {"about": "log₁₀ of rates in s⁻¹ over one saddle at one site, by harmonic transition-state theory. Each takes its method's energies, and r²SCAN+rVV10's quantum vibrations of the atoms that the zero-point terms cover, with those under 50 cm⁻¹ raised to that. The spread is that of the methods with dispersion. It isn't the whole error, since tunnelling, other paths, anharmonic motion and the other atoms' entropy are left out. None is given where a barrier is too low for the theory, or from a molecule that the method binds by under 3kT. They haven't been checked against measurements, and aren't rates of growth or etching.", "tables": [{"of": "From the path's start over the saddle.", "rates": [{"celsius": 400, "log10_per_second": {"r²SCAN+rVV10": -5.8, "CCSD(T) on a cluster": -8.9, "HSE06-D3(BJ)": -6.2, "rev-vdW-DF2": -4.9, "RPBE": -4.8, "ωB97M-V": -8.7}, "spread_in_decades": 4.0}, {"celsius": 600, "log10_per_second": {"r²SCAN+rVV10": -1.5, "CCSD(T) on a cluster": -3.9, "HSE06-D3(BJ)": -1.8, "rev-vdW-DF2": -0.8, "RPBE": -0.7, "ωB97M-V": -3.7}, "spread_in_decades": 3.1}, {"celsius": 800, "log10_per_second": {"r²SCAN+rVV10": 1.2, "CCSD(T) on a cluster": -0.7, "HSE06-D3(BJ)": 1.0, "rev-vdW-DF2": 1.8, "RPBE": 1.9, "ωB97M-V": -0.5}, "spread_in_decades": 2.5}, {"celsius": 1000, "log10_per_second": {"r²SCAN+rVV10": 3.1, "CCSD(T) on a cluster": 1.5, "HSE06-D3(BJ)": 2.9, "rev-vdW-DF2": 3.6, "RPBE": 3.6, "ωB97M-V": 1.6}, "spread_in_decades": 2.1}]}, {"of": "Backwards from the path's end over the saddle. The molecule can desorb instead, so this doesn't rank gases by how readily they react.", "rates": [{"celsius": 400, "log10_per_second": {"r²SCAN+rVV10": 7.4, "CCSD(T) on a cluster": 5.2, "HSE06-D3(BJ)": 6.9, "rev-vdW-DF2": 7.6, "RPBE": null, "ωB97M-V": 5.8}, "spread_in_decades": 2.4}, {"celsius": 600, "log10_per_second": {"r²SCAN+rVV10": null, "CCSD(T) on a cluster": null, "HSE06-D3(BJ)": 8.0, "rev-vdW-DF2": null, "RPBE": null, "ωB97M-V": null}}]}]}, "states": {"about": "All of these are r²SCAN+rVV10's, unless a key names another method. An atom's number is its place in the cell, and a bonded neighbour is any atom within about 1.3 times the sum of the covalent radii, which at a saddle can be a mere contact. Energies count from the surface before the step, with any arriving gas far away. An imaginary wavenumber is from DFT's curvature along a direction that the optimiser's model gave, so its size is a lower limit. Stiff vibrations are the harmonic ones above 1300 cm⁻¹, of the atoms around the reacting bonds alone. Bader's charges are left out where their basins were doubtful, and on a slab with covalent bonds between like atoms, where their signs can mislead. Löwdin's are on another scale, and are too positive by the electrons that their orbitals miss, as their mean shows. A slab's gap and edges are those of the whole thin slab at its k-points, surface states and underside included, so they aren't the material's own. Those points omit Γ, so they can overstate even the slab's gap, and serve only to compare states. Where a molecule has no bound empty level, its LUMO is a state of its box. The dipole is the whole cell's, and is positive where its positive end is on top.", "in_order": [{"state": "the surface before the step", "is": "a minimum", "energy_eV": 0.0, "lengths_Å": {"Cl161–H159": 3.37, "Si160–Si12": 4.01, "Si160–Cl161": 2.06, "Si12–H159": 1.49}, "stiff_vibrations_per_cm": [2171, 2198, 2208], "bonded_neighbours_Å": {"Si12": "H159 1.49, Si28 2.36, Si24 2.36, Si11 2.41", "H159": "Si12 1.49", "Si160": "H163 1.48, H162 1.48, Cl161 2.06, Si11 2.34", "Cl161": "Si160 2.06"}, "loewdin_charges_e": {"Si12": 0.17, "H159": -0.04, "Si160": 0.63, "Cl161": -0.25, "mean of all atoms": 0.04}, "gap_eV": {"r²SCAN+rVV10": 1.97, "HSE06-D3(BJ)": 2.43}, "band_edges_from_the_vacuum_eV": {"r²SCAN+rVV10": {"highest_filled": -5.51, "lowest_empty": -3.54}, "HSE06-D3(BJ)": {"highest_filled": -5.77, "lowest_empty": -3.34}}, "dipole_e_Å": 0.02}, {"state": "the path's start", "is": "a minimum", "energy_eV": -0.04, "lengths_Å": {"Cl161–H159": 3.43, "Si160–Si12": 3.87, "Si160–Cl161": 2.07, "Si12–H159": 1.49}, "stiff_vibrations_per_cm": [2165, 2204, 2216], "bonded_neighbours_Å": {"Si12": "H159 1.49, Si24 2.35, Si28 2.36, Si11 2.41", "H159": "Si12 1.49", "Si160": "H163 1.48, H162 1.48, Cl161 2.07, Si11 2.33", "Cl161": "Si160 2.07"}, "loewdin_charges_e": {"Si12": 0.16, "H159": -0.04, "Si160": 0.64, "Cl161": -0.26, "mean of all atoms": 0.04}, "gap_eV": {"r²SCAN+rVV10": 1.97, "HSE06-D3(BJ)": 2.43}, "dipole_e_Å": 0.07}, {"state": "the saddle", "is": "a saddle", "energy_eV": 2.55, "lengths_Å": {"Cl161–H159": 1.78, "Si160–Si12": 2.45, "Si160–Cl161": 2.71, "Si12–H159": 1.77}, "angles_deg": {"Si160–Cl161–H159": 40, "Si12–H159–Cl161": 173, "Cl161–Si160–Si12": 87, "H159–Si12–Si160": 46}, "imaginary_wavenumber_per_cm": 473, "stiff_vibrations_per_cm": [2235, 2278], "bonded_neighbours_Å": {"Si12": "H159 1.77, Si24 2.34, Si28 2.34, Si11 2.42, Si160 2.45", "H159": "Si12 1.77, Si160 1.77", "Si160": "H163 1.47, H162 1.47, H159 1.77, Si11 2.36, Si12 2.45, Cl161 2.71", "Cl161": "Si160 2.71"}, "loewdin_charges_e": {"Si12": 0.11, "H159": 0.09, "Si160": 0.61, "Cl161": -0.49, "mean of all atoms": 0.04}, "gap_eV": {"r²SCAN+rVV10": 1.98, "HSE06-D3(BJ)": 2.43}, "dipole_e_Å": -0.29}, {"state": "the path's end", "is": "a minimum", "energy_eV": 1.91, "lengths_Å": {"Cl161–H159": 1.3, "Si160–Si12": 2.34, "Si160–Cl161": 3.99, "Si12–H159": 2.57}, "stiff_vibrations_per_cm": [2191, 2218, 2582], "bonded_neighbours_Å": {"Si12": "Si160 2.34, Si24 2.34, Si28 2.34, Si11 2.44", "H159": "Cl161 1.30", "Si160": "H163 1.48, H162 1.48, Si11 2.31, Si12 2.34", "Cl161": "H159 1.30"}, "loewdin_charges_e": {"Si12": -0.05, "H159": 0.23, "Si160": 0.33, "Cl161": -0.21, "mean of all atoms": 0.04}, "gap_eV": {"r²SCAN+rVV10": 1.95, "HSE06-D3(BJ)": 2.38}, "dipole_e_Å": 0.14}, {"state": "the surface after the step", "is": "a minimum", "lengths_Å": {"Si160–Si12": 2.32}, "stiff_vibrations_per_cm": [2190, 2216], "bonded_neighbours_Å": {"Si12": "Si160 2.32, Si24 2.34, Si28 2.34, Si11 2.44", "Si160": "H162 1.48, H163 1.48, Si12 2.32, Si11 2.32"}, "loewdin_charges_e": {"Si12": -0.03, "Si160": 0.33, "mean of all atoms": 0.04}, "gap_eV": {"r²SCAN+rVV10": 1.88, "HSE06-D3(BJ)": 2.3}, "band_edges_from_the_vacuum_eV": {"r²SCAN+rVV10": {"highest_filled": -5.22, "lowest_empty": -3.34}, "HSE06-D3(BJ)": {"highest_filled": -5.44, "lowest_empty": -3.14}}, "dipole_e_Å": 0.28}, {"state": "the leaving gas", "is": "a molecule of HCl", "lengths_Å": {"Cl161–H159": 1.28}, "stiff_vibrations_per_cm": [2971], "bonded_neighbours_Å": {"H159": "Cl161 1.28", "Cl161": "H159 1.28"}, "loewdin_charges_e": {"H159": 0.28, "Cl161": -0.19, "mean of all atoms": 0.05}, "homo_lumo_gap_eV": {"r²SCAN+rVV10": 7.77, "HSE06-D3(BJ)": 8.29}}]}, "structures": {"about": "Positions in Å of the reacting groups and the atoms that hold them, with the vacuum along +z. The slab is periodic in its plane, so two bonded atoms may be printed a cell apart. The minima and saddles are r²SCAN+rVV10's.", "the path's start": "Si11 8.41 7.69 14.97; Si12 10.82 7.68 14.98; Si24 11.42 5.76 13.76; Si28 11.42 9.62 13.77; H159 11.35 7.67 16.38; Si160 7.63 7.80 17.17; Cl161 8.84 9.12 18.21; H162 6.25 8.31 17.24; H163 7.70 6.49 17.88", "the saddle": "Si11 8.34 7.69 14.97; Si12 10.74 7.69 14.75; Si24 11.43 5.70 13.74; Si28 11.43 9.68 13.74; H159 11.33 7.68 16.41; Si160 9.64 7.69 16.94; Cl161 12.13 7.68 18.00; H162 9.51 8.97 17.65; H163 9.50 6.40 17.65", "the path's end": "Si11 8.37 7.69 14.89; Si12 10.81 7.69 14.88; Si24 11.43 5.72 13.77; Si28 11.42 9.66 13.76; H159 12.27 8.61 16.78; Si160 9.58 7.70 16.86; Cl161 13.22 9.25 17.41; H162 9.60 8.94 17.68; H163 9.62 6.47 17.70"}, "run_times": ["relaxations with the learned potential PET-MAD and D3(BJ) (163 atoms): 30 s on 8 vCPUs (AMD EPYC).", "search for the step's paths with the learned potential PET-MAD and D3(BJ) (163 atoms): 1,029 s on 16 vCPUs (AMD EPYC).", "r²SCAN+rVV10 relaxation in our DFT code, with the learned potential PET-MAD choosing the steps, 2 runs (161 to 163 atoms): 49 to 66 s each on 16 vCPUs (AMD EPYC).", "r²SCAN+rVV10 single point in our DFT code, with a search for lower electronic states, 6 runs (161 to 163 atoms): 96 to 275 s each on 16 vCPUs (AMD EPYC).", "r²SCAN+rVV10 search for saddles and their ends in our DFT code, with the learned potential PET-MAD choosing the steps (163 atoms): 6,321 s on 16 vCPUs (AMD EPYC).", "r²SCAN+rVV10 relaxation of a molecule in our DFT code, with the learned potential PET-MAD choosing the steps (2 atoms): 19 s on 8 vCPUs (AMD EPYC).", "r²SCAN+rVV10 single point of a molecule in our DFT code, with a search for lower electronic states (2 atoms): 22 s on 8 vCPUs (AMD EPYC).", "rev-vdW-DF2 single point of a molecule in our DFT code, with a search for lower electronic states (2 atoms): 16 s on 8 vCPUs (AMD EPYC).", "RPBE single point of a molecule in our DFT code, with a search for lower electronic states (2 atoms): 10 s on 8 vCPUs (AMD EPYC).", "HSE06-D3(BJ) single point of a molecule in our DFT code, with a search for lower electronic states (2 atoms): 21 s on 8 vCPUs (AMD EPYC).", "ωB97M-V single point of a molecule in our DFT code, with a search for lower electronic states (2 atoms): 43 s on 8 vCPUs (AMD EPYC).", "rev-vdW-DF2 single point in our DFT code, with a search for lower electronic states (163 atoms): 79 s on 16 vCPUs (AMD EPYC).", "RPBE single point in our DFT code, with a search for lower electronic states (163 atoms): 57 s on 16 vCPUs (AMD EPYC).", "HSE06-D3(BJ) single point in our DFT code, with a search for lower electronic states (163 atoms): 23 s on one H200.", "ωB97M-V single point in our DFT code, with a search for lower electronic states (163 atoms): 63 s on one H200.", "rev-vdW-DF2 single points on 4 structures in our DFT code, with a search for lower electronic states (163 atoms): 366 s on 16 vCPUs (AMD EPYC).", "RPBE single points on 4 structures in our DFT code, with a search for lower electronic states (163 atoms): 287 s on 16 vCPUs (AMD EPYC).", "HSE06-D3(BJ) single points on 4 structures in our DFT code, with a search for lower electronic states (163 atoms): 86 s on one H200.", "ωB97M-V single points on 4 structures in our DFT code, with a search for lower electronic states (163 atoms): 247 s on one H200.", "r²SCAN+rVV10 force constants by finite differences in our DFT code, 5 runs (161 to 163 atoms): 625 to 830 s each on 16 vCPUs (AMD EPYC).", "r²SCAN+rVV10 force constants by finite differences in our DFT code (2 atoms): 33 s on 8 vCPUs (AMD EPYC).", "single points of a molecule or a capped cluster in HSE06-D3(BJ), ωB97M-V, r²SCAN+rVV10, in a triple-zeta basis, in our DFT code, 6 runs (2 to 17 atoms): 5 to 12 s each on 8 vCPUs (AMD EPYC).", "CCSD(T) of a molecule or a capped cluster in a triple-zeta basis, with MP2 in a quadruple-zeta one, in our DFT code, 4 runs (17 atoms): 53 to 71 s each on 16 vCPUs (AMD EPYC, Intel Xeon).", "CCSD(T) of a molecule or a capped cluster in a triple-zeta basis, with MP2 in a quadruple-zeta one, in our DFT code, 2 runs (2 to 15 atoms): 4 to 66 s each on 8 vCPUs (AMD EPYC)."]}